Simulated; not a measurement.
{"formula": "MgB9N", "space_group": "R-3m", "property": "doping limits", "method": {"name": "r²SCAN supercells of the charged native defects, at one k-point, corrected for their size, and set against HSE06's band edges", "program": "VASP 6.6.1, with our DFT code for the band edges and the permittivity, and pydefect 0.10.1 for the correction", "known_error": "Where two crystals' limits differed by 0.75 eV or more, the one with the lower value had reached the higher measured carrier density in 26 of 26 p-type pairs, mostly against three oxides, and 36 of 47 n-type ones, and in wide gaps the limits can be too hopeful by 0.7 eV or more."}, "notes": ["The limits are from vacancies of Mg, B and N; interstitial Mg, B and N; the antisites Mg on B, Mg on N, B on Mg, B on N, N on Mg and N on B. Net charges are in brackets, with any spin. The elements' usual charges are no guide here, so each is taken with its electrons paired at growing charges of both signs, up to one that is too great for it, and beyond 4 only as far as its ions' full charges lead. One that involves only Mg keeps its usual charge, though. Unpaired electrons are tried where one of those states has a level for them. A listed state needn't be the defect's stable one anywhere in the gap, and at a high charge may include carriers that the host traps beside it. A defect that rebuilds its bonds in a way that wasn't calculated may cost less, which would make a limit too hopeful. The supercell has 88 atoms, and its images lie 9.2 Å apart. There, at one mean-value k-point, away from Γ, VASP relaxed 184 defect structures with PBEsol, and then, with r²SCAN, each defect's best at each charge that it held. A relaxation stops, often at its first step in the second functional, once it is predicted to gain under 4 meV more in the first or 8 meV in the second, and that gain is counted. One that runs out of steps may have up to 50 meV left. The size correction (after Kumagai and Oba) uses a static permittivity of 9.3 to 17.5 by axis.", "A limit is the Fermi level at which the first of these native defects costs nothing, and says nothing of whether a dopant dissolves or is shallow.", "The remaining notes are on the crystal's structure and ground state.", "The gap in r²SCAN is typically 20 to 30% too narrow, by our tests."], "caution": "Some of these results are doubtful; see the notes after them.", "structure": {"cell": {"a": 5.478, "c": 19.987}, "sites": [["Mg", "6c", 0, 0, 0.1959], ["B", "18h", 0.1059, 0.8941, 0.5362], ["B", "18h", 0.1078, 0.8922, 0.0676], ["B", "18h", 0.1562, 0.8438, 0.6827], ["N", "6c", 0, 0, 0.3004]], "relaxed_in": "r²SCAN", "starting_structure": "a measured one from the Crystallography Open Database"}, "values": {"host_band_gap_eV": 2.37, "p_type_limit_above_valence_band_eV": -0.6, "n_type_limit_below_conduction_band_eV": 0.0, "growth_for_these_limits": "the best for each doping"}, "ground_state": {"method": "r²SCAN", "program": "our DFT code", "energy_above_hull_meV_per_atom": 0, "magnetic_order": "none"}, "notes_on_the_results": {"notes": ["Aligned by the mean electrostatic potential, HSE06's valence-band top lies 0.42 eV below r²SCAN's, and its conduction-band bottom 0.06 eV above r²SCAN's, whose gap is 1.89 eV with the supercell's settings. The chemical potentials are bounded by the crystal's competing phases, calculated in our DFT code with r²SCAN at 0 K, and by N₂ at 1000 K and 1 bar, with free energies from CODATA and the NIST-JANAF tables. Any lower form of its own formula is ignored.", "p-type limit: −0.60 eV, counted from the valence-band top into the gap, and so inside the band. Only with the Fermi level there would interstitial B (3+) cost nothing. This is in the growth that favours p-type doping most, with chemical potentials, counted from the elements at 0 K, of −0.05 eV for Mg, −0.25 eV for B and −2.51 eV for N, in equilibrium with solid BN from the Materials Project and solid MgB₂ from the Materials Project.", "In that growth, with the Fermi level at the valence-band top, the formation energies, in the order in which the donors would pin it, are 1.80 eV for interstitial B (3+), 1.24 eV for interstitial Mg (2+), 3.25 eV for Mg on N (3+), 4.51 eV for B on N (4+), 2.26 eV for N on B (2+), 3.89 eV for Mg on B (3+), 2.71 eV for interstitial B (2+, spin 1/2), 4.19 eV for B on N (3+, spin 1/2), 1.51 eV for the N vacancy (+), 4.88 eV for the B vacancy (3+), 3.37 eV for B on N (2+), 3.55 eV for Mg on N (2+, spin 1/2), 3.78 eV for Mg on B (2+, spin 1/2), 5.69 eV for interstitial N (3+), 2.57 eV for B on N (+, spin 1/2), 5.31 eV for interstitial N (2+, spin 1/2), 9.18 eV for N on Mg (3+), 3.15 eV for interstitial Mg (+, spin 1/2), 3.17 eV for the B vacancy (+), 3.65 eV for N on B (+, spin 1/2), 3.72 eV for B on Mg (+), 7.86 eV for N on Mg (2+, spin 1/2), 4.03 eV for interstitial B (+), 4.26 eV for Mg on B (+, spin 1), 4.92 eV for Mg on N (+), 5.01 eV for interstitial N (+) and 7.76 eV for N on Mg (+). Where a defect costs more at a greater charge, by these energies it never takes that charge with the Fermi level in the gap. Interstitial B (3+) has 1 N at 1.52 Å and 3 B at 1.73 to 1.84 Å.", "n-type limit: 0.00 eV, counted from the conduction-band bottom into the gap, and so inside the band. Only with the Fermi level there would the Mg vacancy (2−) cost nothing. By HSE06's edges that is too near the edge to tell whether n-type doping is hindered. This is in the same growth.", "In that growth, with the Fermi level at the conduction-band bottom, the formation energies, in the order in which the acceptors would pin it, are 0.00 eV for the Mg vacancy (2−), 3.20 eV for the B vacancy (3−), 2.52 eV for the B vacancy (2−, spin 1/2), 1.31 eV for the Mg vacancy (−, spin 1/2), 4.15 eV for B on N (3−, spin 1/2), 5.55 eV for B on N (4−), 3.20 eV for B on N (2−), 4.94 eV for N on Mg (3−), 3.60 eV for N on B (2−), 2.11 eV for B on N (−, spin 1/2), 5.49 eV for N on Mg (2−, spin 1/2), 8.41 eV for Mg on N (3−), 2.82 eV for the B vacancy (−), 8.52 eV for interstitial N (3−), 7.01 eV for interstitial B (2−, spin 1/2), 7.33 eV for interstitial N (2−, spin 1/2), 7.42 eV for Mg on N (2−, spin 1/2), 11.20 eV for the N vacancy (3−), 3.86 eV for N on B (−, spin 1/2), 3.98 eV for the N vacancy (−), 4.14 eV for Mg on B (−), 4.46 eV for B on Mg (−), 10.20 eV for the N vacancy (2−, spin 1/2), 5.26 eV for N on Mg (−), 6.18 eV for interstitial B (−), 6.73 eV for interstitial N (−) and 7.05 eV for Mg on N (−, spin 1). Where a defect costs more at a greater charge, by these energies it never takes that charge with the Fermi level in the gap. Around the Mg vacancy (2−), its nearest N (at first 2.09 Å away) moves about 0.1 Å outwards, and its 3 nearest B (at first 2.52 Å away) move by under 0.05 Å on average.", "The B vacancy (2+), the N vacancy (3+), the N vacancy (2+), Mg on N (5+), Mg on N (4+), B on Mg (3+), B on Mg (2+), B on N (6+), B on N (5+), N on B (4+) and N on B (3+) are left out, since each doesn't hold that charge here, and takes electrons from the valence band or from distant atoms. Interstitial B (3−), Mg on B (3−), Mg on B (2−), B on Mg (3−), B on Mg (2−), N on Mg (5−), N on Mg (4−), N on B (4−) and N on B (3−) are left out, since each doesn't hold that charge here, and gives electrons to the conduction band or to distant atoms. Whether a defect holds a charge was tested only in PBEsol or r²SCAN, so a state that is left out might be held with the Fermi level between r²SCAN's band edge and HSE06's. Both limits lie beyond r²SCAN's own band edges, so such a state could pin the Fermi level sooner. A hole or an electron in a wide orbital that is made of a band's own states is taken to move with that band's edge from r²SCAN to HSE06. The formation energies above include that change, which is 0.85 eV for the B vacancy (3+), 0.85 eV for B on N (2+), 0.42 eV for B on N (+, spin 1/2), 0.85 eV for N on Mg (+), 0.85 eV for N on Mg (3+), 0.12 eV for the N vacancy (3−), 0.12 eV for interstitial N (3−), 0.06 eV for interstitial N (2−, spin 1/2), 0.12 eV for B on N (2−), 0.12 eV for B on N (4−) and 0.06 eV for B on N (3−, spin 1/2)."]}, "run_times": {"this_property": ["Our DFT code, r²SCAN single point (22 atoms, 108 k-points): 7 s on 4 vCPUs (Intel Xeon 6975P-C).", "Our DFT code, HSE06 single point with band energies (22 atoms, 108 k-points, bands at 3 k-points): 1.8 min on 16 vCPUs (Intel Xeon).", "Our DFT code, r²SCAN single point with band energies (22 atoms, 128 k-points, bands at 4 k-points): 5 s on 4 vCPUs (Intel Xeon 6975P-C).", "Our DFT code, r²SCAN DFPT Γ-point phonons, permittivity and Born charges with their ground state (22 atoms, 108 k-points, 108-point k-mesh for the density and further k-points of its own for the field's response): 21 s on 16 vCPUs (AMD EPYC).", "pydefect, finite-size charge corrections, 242 runs: 2 to 6 s each on 4 vCPUs, summing to 10 min.", "Its runs, timed or not, include those on the perfect crystal, and any on an element, but not those behind its hull of competing phases."]}}